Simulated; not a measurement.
{"formula": "NdOCl", "space_group": "P4/nmm", "property": "point defect", "of": {"defect": "Cl vacancy"}, "method": {"name": "HSE06 supercell at one k-point, with the atoms held where r²SCAN left them after a search in PBEsol, and corrected for its size", "program": "VASP 6.6.1, with our DFT code for the band gap and the permittivities, and pydefect 0.10.1 for the correction", "known_error": "Seven anion vacancies' levels were 0.5 eV from measured ones on average."}, "notes": ["Charges from +1 to −1 were calculated, in a supercell of 48 atoms whose images lie 10.6 Å apart. There, at one mean-value k-point, away from Γ, VASP relaxed six defect structures with PBEsol, and then, with r²SCAN, the best at each charge that the defect held. A relaxation stops, often at its first step in the second functional, once it is predicted to gain under 4 meV more in the first or 8 meV in the second, and that gain is counted. One that runs out of steps may have up to 50 meV left. The size correction (after Kumagai and Oba) uses a static permittivity of 10.1 to 15.4 by axis.", "The remaining notes are on the crystal's structure and ground state.", "Nd is calculated as trivalent, with its 4f electrons held in the core, so their moment and levels are left out. Its PAW file is pslibrary's, regenerated with an added f projector that was set by agreement with VASP.", "The gap in r²SCAN is usually too narrow, but the 4f levels that are left out, above all Pr's and Tb's, can really lie inside a wide gap, and make the real one narrower still."], "caution": "Some of these results are doubtful; see the notes after them.", "structure": {"origin_choice": 2, "cell": {"a": 4.051, "c": 6.805}, "sites": [["Nd", "2c", 0.25, 0.25, 0.1739], ["O", "2a", 0.75, 0.25, 0], ["Cl", "2c", 0.25, 0.25, 0.6284]], "relaxed_in": "r²SCAN", "starting_structure": "a measured one from the Crystallography Open Database"}, "values": {"host_band_gap_eV": 6.07, "stable_charges": [1, 0, -1], "further_charges_may_be_stable": true, "transition_levels": [{"charges": "+1/0", "above_valence_band_eV": 4.82, "below_conduction_band_eV": 1.25}, {"charges": "0/-1", "above_valence_band_eV": 5.34, "below_conduction_band_eV": 0.73}]}, "ground_state": {"method": "r²SCAN", "program": "our DFT code", "energy_above_hull_meV_per_atom": 0, "magnetic_order_without_4f_moments": "none"}, "notes_on_the_results": {"notes": ["VASP then ran HSE06 on three of the defect's structures and on the perfect cell, with the atoms held. Those are the states that were stable in r²SCAN or might become so, and the hybrid hasn't tested any other charge. The valence-band top is the perfect cell's highest level, moved by r²SCAN's step from its k-point to the true top, and the gap of 6.1 eV is HSE06's by our DFT code. The 4f electrons of Nd are held in the core, so any band edge, level or trapping that they would bring is left out.", "As the Fermi level rises through the gap, the defect's charge goes from +1 to 0, then −1. (+1/0) lies 4.82 eV above the valence-band top and 1.25 eV below the conduction-band bottom. (0/−1) lies 5.34 eV above the valence-band top and 0.73 eV below the conduction-band bottom.", "Counting from the valence-band top, the study from r²SCAN's energies, in the same gap, has (+1/0) at 4.67 eV; (0/−1) at 5.31 eV.", "At a charge of +1, its 6 nearest Nd (at first 3.09 to 3.71 Å away) move about 0.05 Å outwards, its 4 nearest O (at first 3.24 Å away) move about 0.1 Å inwards, and its 4 nearest Cl (at first 3.36 Å away) move about 0.25 Å inwards. At a charge of 0, with one unpaired electron and 67% of the atoms' spin on five Nd, its 6 nearest Nd (at first 3.09 to 3.71 Å away) move by under 0.05 Å on average, its 4 nearest O (at first 3.24 Å away) move by under 0.05 Å on average, and its 4 nearest Cl (at first 3.36 Å away) move about 0.1 Å inwards. At a charge of −1, its 6 nearest Nd (at first 3.09 to 3.71 Å away) move about 0.05 Å inwards, its 4 nearest O (at first 3.24 Å away) move about 0.05 Å outwards, and its 4 nearest Cl (at first 3.36 Å away) move by under 0.05 Å on average.", "The study in r²SCAN has these doubts, which the hybrid hasn't tested. With the Fermi level at the valence-band top, O on Cl's site and a distant vacancy of O together cost 0.9 eV less, so there this vacancy may turn into such a pair.", "HSE06 often makes so wide a gap too narrow, by a few tenths of an eV or, in the widest, by over 2 eV, so levels may lie further from one edge or both than is given, and one just inside the true gap may be missed."]}, "run_times": {"this_property": ["Our DFT code, r²SCAN single point (6 atoms, 96 k-points): 6 s on 4 vCPUs (AMD EPYC).", "Our DFT code, HSE06 single point with band energies (6 atoms, 75 k-points, bands at 5 k-points): 35 s on 16 vCPUs (AMD EPYC).", "Our DFT code, r²SCAN single point with band energies (6 atoms, 245 k-points, bands at 4 k-points): 8 s on 4 vCPUs (AMD EPYC).", "Our DFT code, r²SCAN DFPT Γ-point phonons, permittivity and Born charges with their ground state (6 atoms, 96 k-points, 384-point k-mesh for the field's response in a reduced basis, 864-point k-mesh for the sum of the electric susceptibility): 1.7 min on 4 vCPUs (Intel Xeon 6975P-C).", "pydefect, finite-size charge corrections, 7 runs: 1 to 2 s each on 4 vCPUs, summing to 13 s.", "Its runs, timed or not, include those on the perfect crystal, and the semilocal search for the defect's structures."]}}